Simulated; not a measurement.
{"material": "amorphous Si₇₃H₂₇ at 1.958 g/cm³", "nominal_atomic_percent": {"H": 27.0, "Si": 73.0}, "how_its_cells_were_made": "Learned potentials (NEPs) cooled 6 melts of about 126 atoms (starting temperature 2000 to 2300 K) at 18 to 290 K/ps, at the stated density. Of several coolings of each, the amorphous one of lowest energy was annealed by the learned potential PET-MAD. The amorphous ones were 6 from NEP89. VASP, in r²SCAN+rVV10 without spin, then relaxed each glass's atoms at 0 K. Springs hindered gas molecules from forming while it was hot. The density is an input. So fast a quench leaves far more dangling bonds than a real film has, and the composition may really crystallise or unmix.", "cell": "Number 5 of 6. One cell's values scatter about the glass's.", "atoms_in_the_cell": {"H": 34, "Si": 92}, "structure": {"method": "A learned potential's quench, last relaxed in r²SCAN+rVV10 by our DFT code.", "cubic_cell_side_angstrom": 13.046, "positions_angstrom": {"H": [[2.51, 11.4, 11.54], [2.89, 12.88, 7.34], [4.99, 11.98, 10.81], [4.34, 4.91, 12.8], [5.08, 6.67, 7.0], [4.48, 8.85, 12.58], [5.04, 0.1, 6.09], [3.19, 0.35, 10.42], [0.54, 9.9, 9.0], [2.39, 5.86, 11.85], [6.17, 9.35, 11.41], [4.7, 1.76, 11.61], [2.97, 3.37, 12.65], [6.29, 4.92, 9.32], [4.08, 7.72, 10.91], [3.09, 2.97, 10.29], [1.11, 4.98, 8.33], [12.57, 7.81, 6.43], [2.38, 11.24, 9.02], [1.3, 9.67, 11.18], [1.37, 8.84, 6.07], [3.15, 5.83, 9.71], [2.26, 13.04, 5.07], [0.97, 11.46, 7.06], [0.74, 11.38, 4.88], [4.32, 0.82, 8.16], [5.24, 6.71, 9.06], [3.62, 3.9, 7.2], [1.4, 1.87, 6.25], [0.73, 2.14, 8.52], [6.0, 8.46, 8.65], [7.13, 7.16, 10.55], [3.71, 10.8, 6.52], [0.97, 3.61, 11.69]], "Si": [[11.17, 10.15, 11.17], [5.28, 4.76, 11.65], [2.7, 6.23, 4.84], [1.79, 12.21, 8.06], [3.98, 2.42, 4.41], [8.54, 6.28, 4.03], [8.42, 2.58, 9.86], [0.69, 4.7, 4.84], [7.23, 0.5, 9.55], [6.56, 3.48, 1.92], [6.32, 12.36, 11.39], [0.72, 2.98, 1.57], [7.24, 1.23, 1.78], [7.25, 4.59, 12.97], [9.51, 6.87, 1.97], [7.2, 10.29, 11.94], [10.4, 12.29, 7.29], [8.17, 2.52, 5.45], [6.25, 9.21, 5.57], [5.19, 0.39, 4.63], [7.51, 0.6, 4.09], [7.08, 8.33, 7.64], [10.39, 2.37, 8.67], [2.2, 9.84, 1.31], [4.29, 3.66, 2.46], [12.71, 5.37, 8.34], [0.23, 1.58, 3.32], [11.72, 4.99, 6.21], [8.41, 7.33, 11.3], [5.71, 12.98, 0.54], [4.89, 6.1, 5.63], [8.97, 9.55, 10.71], [0.45, 0.79, 9.09], [8.48, 6.37, 7.79], [12.52, 11.34, 4.09], [12.09, 9.1, 3.69], [3.62, 5.9, 2.64], [3.46, 0.49, 0.59], [11.33, 8.37, 5.81], [4.55, 2.81, 10.56], [12.97, 12.61, 2.2], [1.19, 8.57, 2.95], [7.53, 9.79, 1.16], [5.61, 10.97, 1.72], [10.81, 12.7, 0.78], [8.07, 4.02, 3.63], [11.17, 4.28, 12.18], [9.39, 1.61, 0.89], [4.06, 10.03, 5.29], [9.02, 3.19, 12.13], [6.5, 2.91, 7.05], [10.75, 9.97, 7.43], [2.32, 8.51, 4.96], [0.09, 4.99, 2.55], [12.18, 9.47, 9.19], [1.36, 6.68, 12.53], [10.87, 12.73, 5.03], [6.41, 7.33, 4.17], [0.36, 0.66, 11.42], [10.98, 5.0, 1.63], [12.02, 7.2, 9.57], [2.91, 2.7, 0.92], [2.3, 12.05, 1.98], [7.43, 4.36, 8.56], [5.44, 1.64, 8.69], [4.41, 6.43, 10.24], [1.91, 1.45, 4.92], [9.93, 6.5, 5.91], [7.64, 6.88, 0.55], [11.25, 0.3, 9.2], [13.0, 2.78, 12.42], [9.85, 6.31, 9.69], [10.45, 2.93, 6.31], [8.11, 12.09, 7.8], [12.2, 6.56, 11.83], [4.18, 11.61, 3.53], [10.0, 3.07, 2.65], [4.66, 3.85, 6.11], [5.5, 7.26, 1.97], [11.23, 1.9, 4.35], [11.85, 8.69, 12.86], [11.42, 12.44, 11.5], [1.11, 9.0, 12.49], [2.52, 12.88, 11.65], [8.63, 9.87, 8.43], [1.56, 6.55, 1.78], [9.05, 11.75, 3.99], [11.16, 4.3, 9.71], [9.46, 10.93, 1.78], [4.4, 9.13, 1.0], [7.52, 11.22, 5.62], [10.7, 8.91, 1.86]]}}, "density": {"method": "It's an input.", "g_per_cm3": 1.96}, "pressure": {"method": "The static pressure at that density, in r²SCAN+rVV10 by our DFT code.", "known_error": "It was within 1.5 GPa of VASP's in 19 films. It depends on the quench, and isn't a prediction of a deposited film's stress.", "gpa": 0.3}, "thermal_conductivity": {"method": "Calculated by the harmonic theory of Allen and Feldman, in r²SCAN+rVV10 without spin, by our plane-wave PAW DFT code. That relaxed the cell's atoms again at its volume, to 0.003 eV/Å, and found its force constants by perturbation theory, at 500 eV and the k-point (¼, ¼, ¼). They were interpolated to 4×4×4 wavevectors. The long-ranged forces of the Born charges are left out in this cell, where the filled and empty levels at that k-point, which may be a defect's, lie within 0.5 eV, and the levels there are smeared by 0.05 eV. A mode's diffusivity sums its couplings to the others by the heat flux, and we gave that sum's delta function a Gaussian's standard deviation of 1.1 meV, which is four spacings of the lower half of the modes. The modes have Bose–Einstein statistics, and the structure is frozen at every temperature. Anharmonicity, the long free paths of sound waves, any electrons' heat and a film's interfaces are left out.", "known_error": "It failed its check, and can read far too low. For 17 films of silicon nitride, silicon and carbon at room temperature, it gave a median 0.7 of the measured value, and 0.4 to 1.0 for eight in ten. It told them apart no better than one constant does. Hydrogenated silicon came out at a third of the measured value, and a bulk diamond-like carbon at under a tenth. Three carbon films read 0.8 to 1.5 at room temperature, and 0.4 to 0.9 at 100 K.", "at_300_k_w_per_m_k": 0.555, "along_x_y_and_z_at_300_k_w_per_m_k": [0.515, 0.585, 0.567], "by_temperature_w_per_m_k": {"100 K": 0.348, "150 K": 0.444, "200 K": 0.5, "250 K": 0.534, "300 K": 0.555, "400 K": 0.58, "500 K": 0.592, "600 K": 0.599}}, "run_times": ["r²SCAN+rVV10 relaxation, perturbation theory and Allen–Feldman sums in our DFT code (126 atoms): 1,902 s on 16 vCPUs (AMD EPYC)."]}